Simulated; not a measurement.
{"formula": "Ca2PtSi3", "space_group": "Fmmm", "property": "relaxed structure and formation energy", "method": {"name": "r²SCAN", "program": "dft", "known_error": "On alloys and other crystals with few anions or none in our tests, it missed measured formation enthalpies by 0.05 eV per atom and volumes by 1.5% on average. Its competing phases and elements may have used one too. Put on one zero, their energies agreed within 0.13 meV per atom in nine of ten, but about one magnetic run in fifty ended in another state."}, "notes": ["A learned potential took the relaxation's first steps, and DFT finished it. No distortion of lower symmetry was looked for, except any that an order of spins or orbitals brings, so the crystal may be unstable against one.", "The values with spin–orbit coupling rest on a further run, with no atom moved. All the others leave it out.", "The hull is built from a list of measured and predicted phases of these elements, in the same method. Most of those were relaxed by a learned potential and then loosely by DFT, which in a few left the potential's cell as it was.", "In our tests the cohesive energies of 22 transition metals missed by 0.4 eV per atom on average, and a compound carries its elements' errors in proportion.", "The states at the Fermi level are averaged over about 0.1 eV.", "A label such as Ca1 counts that element's sites, in the structure's order.", "The formation energy is relative to fcc Ca, fcc Pt and diamond Si."], "structure": {"cell": {"a": 8.154, "b": 8.662, "c": 14.113}, "sites": [["Ca", "8f", 0.25, 0.25, 0.25], ["Ca", "8h", 0, 0.2448, 0], ["Pt", "8i", 0, 0, 0.167], ["Si", "8i", 0, 0, 0.3335], ["Si", "16n", 0.2496, 0, 0.4163]], "relaxed_in": "r²SCAN", "before_relaxation": {"source": "a calculated one from the Open Quantum Materials Database", "space_group": "Fmmm", "cell": {"a": 8.182, "b": 8.647, "c": 14.178}, "sites": [["Ca", "8f", 0.25, 0.25, 0.25], ["Ca", "8h", 0, 0.2457, 0], ["Pt", "8i", 0, 0, 0.167], ["Si", "8i", 0, 0, 0.3338], ["Si", "16n", 0.2495, 0, 0.4167]]}}, "values": {"formation_energy_eV_per_atom": -0.841, "energy_above_hull_meV_per_atom": 7, "cohesive_energy_eV_per_atom": 4.82, "band_gap_eV": 0.0, "states_at_fermi_level_per_eV_per_atom": 0.33, "unenhanced_sommerfeld_coefficient_mJ_per_K2_per_mol_of_atoms": 0.78, "density_g_per_cm3": 4.79, "volume_Å3_per_atom": 20.77, "magnetic_order": "none", "formation_energy_with_spin_orbit_eV_per_atom": -0.835, "band_gap_with_spin_orbit_eV": 0.0, "states_at_fermi_level_with_spin_orbit_per_eV_per_atom": 0.34, "dimensions_of_bonding": 3, "is_polar": false, "nearest_neighbours_Å": {"Pt–Si": 2.35, "Si–Si": 2.35, "Ca–Pt": 3.17, "Ca–Si": 3.17}, "neighbours": {"Ca1": "8 Si (4 at 3.19 and 4 at 3.20 Å) and 4 Pt at 3.20 Å", "Ca2": "2 Pt at 3.17 Å and 10 Si (4 at 3.17 and 6 at 3.23 Å)", "Pt": "3 Si (1 at 2.35 and 2 at 2.36 Å) and 6 Ca (2 at 3.17 and 4 at 3.20 Å)", "Si1": "2 Si at 2.35 Å, 1 Pt at 2.35 Å and 6 Ca (4 at 3.20 and 2 at 3.23 Å)", "Si2": "2 Si at 2.35 and 2.36 Å, 1 Pt at 2.36 Å and 6 Ca (2 at 3.17, 2 at 3.19 and 2 at 3.23 Å)"}, "lowest_mixture_of_other_formulas": [{"formula": "Ca3Pt2Si4", "space_group": "C2/m", "share_of_atoms": 0.5, "formation_energy_eV_per_atom": -0.912, "structure_is_from": "Alexandria"}, {"formula": "Ca3PtSi5", "space_group": "P-62m", "share_of_atoms": 0.5, "formation_energy_eV_per_atom": -0.715, "structure_is_from": "our own calculations"}], "energy_above_that_mixture_meV_per_atom": -27}, "notes_on_the_results": {"notes": ["The crystal lies 7 meV per atom above another structure of this formula, one built by analogy with a form of Ca₂PtGe₃, in space group P6/mmm. That structure has a formation energy of −0.848 eV per atom and 20.6 Å³ per atom, and is listed with 12 atoms in its primitive cell. On its own mesh of k-points, that structure's gap is zero in r²SCAN.", "The relaxed crystal is itself among the listed phases, one from OQMD.", "No moments survive from a start with parallel spins."]}, "run_times": {"relaxation_and_ground_state": ["The learned potential PET-MAD, first guess at the structure, which DFT may not use (12 atoms): 9 s on 4 vCPUs (AMD EPYC).", "r²SCAN single point, 3 runs (12 atoms): from 13 s (36 k-points, spin-polarised) to 22 s (147 k-points, spin-polarised, light settings) on 4 vCPUs (AMD EPYC), summing to 50 s.", "r²SCAN single point (12 atoms, 360 k-points): 12 s on 16 vCPUs (AMD EPYC).", "r²SCAN relaxation, 2 runs (12 atoms): 11 s (189 k-points, 5 steps) and 16 s (360 k-points, 4 steps) on 16 vCPUs (AMD EPYC).", "r²SCAN single point with band energies (12 atoms, 192 k-points, bands at 160 k-points): 16 s on 16 vCPUs (AMD EPYC).", "r²SCAN single point with density of states (12 atoms, 75 k-points, 600-point k-mesh for the density of states): 10 s on 16 vCPUs (AMD EPYC).", "r²SCAN+SOC single point with density of states (12 atoms, 75 k-points, 600-point k-mesh for the density of states): 25 s on 16 vCPUs (AMD EPYC).", "Together these used 28 vCPU-minutes."]}}